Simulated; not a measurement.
{"subject": "A step of wet etching: the Ge–Si bond of GeH₂(OH)–SiH₃, attacked in water by H₂O₂ with NH₃, as an oxidant, with 3 further water molecules", "context": "The cluster is a free molecule that stands for one site of SiGe, with no lattice to hold it. The etchant is met in the SC-1 clean. Clusters and etchants are crossed systematically, so this needn't be a workable etch, and one step's rate isn't a film's etch rate.", "cluster_smiles": "[OH][GeH2:1][SiH3:2]", "etchant_smiles": "[OH:3][OH:4].N", "numbered_atoms": "1 is the centre, 2 leaves it, and 3 or an atom like it attacks, and parts from 4. Protons on N, O, S and halogens are free to move, so the names are of the starting forms.", "total_charge": 0, "method": {"search": "A learned potential (OrbMol-v2), with a correction for the solvent that we fitted to DFT, searched at random for the complexes, intermediates and saddles, with protons passing directly or by way of the other molecules. It kept only paths on which the named etchant breaks the named bond, though a water may bind the centre too, and which leave the cluster's other bonds whole. So an attack by another of the molecules, on another bond or on a capping group may be faster. Most of that search ran on a quicker network that we taught to copy the potential, which then refined the lowest. All structures are closed shells, so no path by way of radicals, or of the solid's own electrons and holes, was searched.", "structures_and_vibrations": "B3LYP-D4 in PySCF, in a C-PCM continuum of water with SMD's radii (but at least 2 Å for metals), then converged the lowest candidates, followed each saddle downhill to both its ends by relaxations in short steps, and gave the vibrations, by differences of its forces. Its basis is def2-SVP on H to F, and def2-TZVP on heavier atoms without the main groups' f functions, with diffuse functions on N, chalcogens and halogens. Every structure, vibration and energy here is from DFT or beyond. ", "energies": "Final energies are single points by PySCF, in the def2-TZVPD basis with density fitting, in SMD's continuum of water at 25 °C, with SMD18's radii for Br and I and at least 2 Å for each metal. Elements past Kr have def2's scalar-relativistic core potentials, and there is no other relativity, no spin–orbit coupling and no counterpoise correction. The second continuum is C-PCM, with 1.2 times the van der Waals radii (1.32 Å for H, and at least 2.4 Å for metals) and no surface tensions. The values in a vacuum are on the same structures. There most ions with two or more negative charges don't bind their last electrons, which only the basis holds in. CCSD(T) is a composite estimate of its basis limit in a vacuum, with ωB97M-V's solvation energy added: Hartree–Fock in quadruple zeta, MP2's correlation extrapolated from triple and quadruple zeta (both by PySCF), and Psi4's DLPNO-CCSD(T) less its local MP2 in triple zeta, with its normal cut-offs, but for a tight one on pairs and looser ones on triples. The bases are jun-cc-pV(n+d)Z for H, B to F and Al to Cl, cc-pwCVnZ for the d block, and aug-cc-pwCVnZ less its highest diffuse shell for the heavier p block, with core potentials from Cu on. The d block's outer cores and the heavier p block's d shells are correlated, and other cores are frozen. On 14 small reactions of ours, the local approximation was 0.014 eV (0.6% of their mean size) from canonical CCSD(T) on average, and at most 0.04 eV (3%), and bound every complex a little too weakly.", "charges_and_bond_orders": "Charges, Wiberg's bond orders (both in intrinsic atomic orbitals) and frontier levels are ωB97M-V's in SMD. Atoms are numbered by their lines in that point's own structure, and angles are in degrees.", "free_energies": "A free energy adds to each method's energy the zero-point and thermal terms of a rigid rotor and harmonic oscillator, with Grimme's free-rotor entropy for soft modes, at 1 mol/L. Each state is the lowest arrangement that was found for it, with no symmetry number or entropy of conformers, so values are for one bond. Changes of conformer and of hydrogen bonds, the moves of protons away from an intermediate's centre or within the reactants' and products' complexes, and a metal's uptake of water are all taken to be fast.", "barriers_and_rates": "The barrier is the largest rise in free energy along the path, from the separate reactants, their complex, or any intermediate that is reached before that rise's top. B3LYP-D4, with estimated thermal terms, judges which minima off the path are so reached. But where such a minimum seemed deep enough to raise the barrier, and its way in lay within about 30 kJ/mol of that top, ωB97M-V at 25 °C settles it for all methods. Every method's barrier is along the path that is lowest by ωB97M-V, which needn't be its own lowest. Rates are Eyring's, with no tunnelling or recrossing. The continuum is that of pure water at 25 °C at every temperature, which is a rough stand-in for a hot or concentrated bath, and its own entropy is counted in the energy. Bringing molecules together costs a gas's entropy here, so a barrier from the separate reactants probably grows too fast with temperature, by roughly 15 kJ/mol in 100 K, and these rates give no reliable activation energy."}, "known_errors": "These calculations missed their check against measurements, in every method. On 31 measured rates of molecules in water, ωB97M-V's barriers are 13 kJ/mol (17%) off on average, which is over a hundredfold in rate. It orders 49 of 53 clearly different pairs of molecules' rates rightly, but its differences are about as far off as the measured ones are large. Against 19 etch rates of Si, Ge and their compounds, each taken as one site's barrier, it's 27 kJ/mol (30%) off, and orders only 16 of 21 clear pairs rightly, so it doesn't predict selectivities. Its 22 activation energies are 30 kJ/mol (51%) too low on average. No molecule tested an oxidation, fluoride's attack on Si, or any bond of Si or Ge but Si–O, and nothing tested HfO₂, ZrO₂, a low-k film or any III–V compound but AlN. For bonds of Ge, ωB97M-V rightly makes SiGe slower than Si in TMAH, but with a barrier 40 kJ/mol (46%) too high. That of Ge in H₂O₂ is 57 (83%) too high, which wrongly makes it slower than Si there, though it really etches far faster. In our oxidations by peroxides, ωB97M-V is on average 14 kJ/mol (about 12% of the barrier) above CCSD(T) at 100 highest saddles whose O–O is over 1.7 Å, by up to 49, but on average level with it at 292 shorter ones. So a barrier with a long O–O is probably too high, and its choice between two mechanisms with unlike O–O lengths is unreliable. The products' complex is the lowest oxidised form that was found, which may lie further steps beyond the last saddle. In our own tests, three new searches in place of the one, with an earlier and less thorough way of following them up, moved 102 barriers by 4 kJ/mol (6%) on average, 13 of them by over 10, and by at most 26. Converging and vibrating the structures again in a triple-zeta basis on every atom moved 21 smaller cases' barriers by 1.2 kJ/mol (1.4%) on average, and by at most 4. The forces leave out the grid's response. Adding it, on a finer grid, moved 34 structures' free energies by 0.3 kJ/mol on average (0.4% of a typical barrier), and by at most 3.", "separate_reactants": {"about": "The zero of every level is the cluster alone at 1 mol/L, and the etchant together with its waters at 1 mol/L, each in the continuum. That leaves out the coming together of NH₃ and H₂O₂ from a dilute bath, whose free energy is +3 kJ/mol by ωB97M-V at 1 mol/L, from three waters round each.", "cluster": {"centre": "Ge2", "centre's_charge": 0.67, "centre's_neighbours": [{"atoms": "Ge2–Si3", "group": "SiH₃, which leaves", "length_ang": 2.39, "bond_order": 0.98, "charge": 0.43}, {"atoms": "Ge2–O1", "group": "OH", "length_ang": 1.836, "bond_order": 0.74, "charge": -0.9, "hydrogen_bonds_accepted": 0, "angle_from_the_leaving_atom": 104}, {"atoms": "Ge2–H5", "group": "H", "length_ang": 1.544, "bond_order": 0.93, "charge": -0.11, "angle_from_the_leaving_atom": 114}, {"atoms": "Ge2–H6", "group": "H", "length_ang": 1.544, "bond_order": 0.93, "charge": -0.11, "angle_from_the_leaving_atom": 114}], "highest_filled_eV": -10.157, "lowest_empty_eV": 1.017}, "etchant_with_its_waters": {"molecules": "H₂O₂ + NH₃ + 3 H₂O", "highest_filled_eV": -10.094}}, "mechanism": "oxidation in several steps", "lowest_path_found": [{"point": "the reactants' complex", "molecules": "GeSiH₆O + H₂O₂ + NH₃ + 3 H₂O", "free_energy_at_25_C_kJ_per_mol": {"ωB97M-V": 23.1, "PBE0-D3(BJ)": 19.6, "r²SCAN-D4": 18.7, "LC-ωPBE-D3(BJ)": 23.6, "ωB97M-V in C-PCM": 22.2}, "energy_without_thermal_terms_by_ωB97M-V_kJ_per_mol": -30.4, "centre": "Ge2", "centre's_charge": 0.65, "centre's_neighbours": [{"atoms": "Ge2–Si3", "group": "SiH₃, which leaves", "length_ang": 2.395, "bond_order": 0.97, "charge": 0.41}, {"atoms": "Ge2–O1", "group": "OH", "length_ang": 1.833, "bond_order": 0.72, "charge": -0.82, "hydrogen_bonds_accepted": 2, "angle_from_the_leaving_atom": 107}, {"atoms": "Ge2–H11", "group": "H", "length_ang": 1.543, "bond_order": 0.94, "charge": -0.1, "angle_from_the_leaving_atom": 114}, {"atoms": "Ge2–H12", "group": "H", "length_ang": 1.539, "bond_order": 0.95, "charge": -0.09, "angle_from_the_leaving_atom": 114}]}, {"point": "saddle 1", "what": "Between the two ends of its descents, Si3–O5 forms.", "unstable_mode_per_cm": "65i", "that_mode_mostly_changes": ["Si3–O5"], "free_energy_at_25_C_kJ_per_mol": {"ωB97M-V": 53.2, "PBE0-D3(BJ)": 52.0, "r²SCAN-D4": 44.7, "LC-ωPBE-D3(BJ)": 56.1, "ωB97M-V in C-PCM": 57.6}, "energy_without_thermal_terms_by_ωB97M-V_kJ_per_mol": -13.8, "centre": "Ge2", "centre's_charge": 0.63, "centre's_neighbours": [{"atoms": "Ge2–Si3", "group": "SiH₃(O), which leaves", "length_ang": 2.392, "bond_order": 0.96, "charge": 0.48}, {"atoms": "Ge2–O1", "group": "OH", "length_ang": 1.866, "bond_order": 0.68, "charge": -0.82, "hydrogen_bonds_accepted": 2, "angle_from_the_leaving_atom": 109}, {"atoms": "Ge2–H11", "group": "H", "length_ang": 1.546, "bond_order": 0.94, "charge": -0.1, "angle_from_the_leaving_atom": 116}, {"atoms": "Ge2–H12", "group": "H", "length_ang": 1.544, "bond_order": 0.95, "charge": -0.1, "angle_from_the_leaving_atom": 114}], "other_changing_bonds": [{"atoms": "Si3–O5", "length_ang": 2.355, "bond_order": 0.15}]}, {"point": "intermediate 1", "what": "an intermediate with the bond whole", "molecules": "GeSiH₇O₃⁻ + NH₄⁺ + 3 H₂O", "free_energy_at_25_C_kJ_per_mol": {"ωB97M-V": 42.4, "PBE0-D3(BJ)": 40.4, "r²SCAN-D4": 34.8, "LC-ωPBE-D3(BJ)": 47.4, "ωB97M-V in C-PCM": 40.1}, "energy_without_thermal_terms_by_ωB97M-V_kJ_per_mol": -25.7, "centre": "Ge2", "centre's_charge": 0.57, "centre's_neighbours": [{"atoms": "Ge2–Si3", "group": "SiH₃(O), which leaves", "length_ang": 2.402, "bond_order": 0.92, "charge": 0.56}, {"atoms": "Ge2–O1", "group": "OH", "length_ang": 1.882, "bond_order": 0.65, "charge": -0.82, "hydrogen_bonds_accepted": 2, "angle_from_the_leaving_atom": 110}, {"atoms": "Ge2–H11", "group": "H", "length_ang": 1.55, "bond_order": 0.94, "charge": -0.11, "angle_from_the_leaving_atom": 116}, {"atoms": "Ge2–H12", "group": "H", "length_ang": 1.549, "bond_order": 0.95, "charge": -0.1, "angle_from_the_leaving_atom": 116}]}, {"point": "saddle 2", "what": "Between the two ends of its descents, Ge2–O4 forms, Ge2–Si3 breaks, O4–O5 breaks, H18 moves from N6 to O8 and H24 moves from O8 to O5.", "unstable_mode_per_cm": "414i", "that_mode_mostly_changes": ["O4–O5", "Ge2–O4"], "free_energy_at_25_C_kJ_per_mol": {"ωB97M-V": 70.2, "PBE0-D3(BJ)": 62.5, "r²SCAN-D4": 30.8, "LC-ωPBE-D3(BJ)": 100.9, "ωB97M-V in C-PCM": 64.5}, "energy_without_thermal_terms_by_ωB97M-V_kJ_per_mol": 7.0, "centre": "Ge2", "centre's_charge": 0.4, "centre's_neighbours": [{"atoms": "Ge2–Si3", "group": "SiH₃(O), which leaves", "length_ang": 2.732, "bond_order": 0.43, "charge": 0.83}, {"atoms": "Ge2–O1", "group": "OH", "length_ang": 1.91, "bond_order": 0.64, "charge": -0.82, "hydrogen_bonds_accepted": 2, "angle_from_the_leaving_atom": 114}, {"atoms": "Ge2–O4", "group": "O(O)(Si)", "length_ang": 2.611, "bond_order": 0.17, "charge": -0.58, "hydrogen_bonds_accepted": 1, "angle_from_the_leaving_atom": 38}, {"atoms": "Ge2–H11", "group": "H", "length_ang": 1.582, "bond_order": 0.92, "charge": -0.15, "angle_from_the_leaving_atom": 112}, {"atoms": "Ge2–H12", "group": "H", "length_ang": 1.577, "bond_order": 0.93, "charge": -0.15, "angle_from_the_leaving_atom": 125}], "other_changing_bonds": [{"atoms": "O4–O5", "length_ang": 1.627, "bond_order": 0.82}]}, {"point": "the products' complex", "molecules": "GeH₄O₂ + SiH₃O⁻ + NH₄⁺ + 3 H₂O", "free_energy_at_25_C_kJ_per_mol": {"ωB97M-V": -421.8, "PBE0-D3(BJ)": -411.9, "r²SCAN-D4": -426.9, "LC-ωPBE-D3(BJ)": -417.7, "ωB97M-V in C-PCM": -421.1}, "energy_without_thermal_terms_by_ωB97M-V_kJ_per_mol": -491.9, "centre": "Ge2", "centre's_charge": 1.16, "centre's_neighbours": [{"atoms": "Ge2–Si3", "group": "SiH₃(O), which leaves", "length_ang": 4.69, "bond_order": 0, "charge": 1.01}, {"atoms": "Ge2–O1", "group": "OH", "length_ang": 1.814, "bond_order": 0.74, "charge": -0.87, "hydrogen_bonds_accepted": 1}, {"atoms": "Ge2–O4", "group": "OH", "length_ang": 1.802, "bond_order": 0.77, "charge": -0.89, "hydrogen_bonds_accepted": 1}, {"atoms": "Ge2–H11", "group": "H", "length_ang": 1.527, "bond_order": 0.93, "charge": -0.1}, {"atoms": "Ge2–H12", "group": "H", "length_ang": 1.535, "bond_order": 0.9, "charge": -0.12}]}], "barrier": {"at_25_C_kJ_per_mol": {"ωB97M-V": 70.2, "PBE0-D3(BJ)": 62.5, "r²SCAN-D4": 44.7, "LC-ωPBE-D3(BJ)": 100.9, "ωB97M-V in C-PCM": 64.5}, "range_over_the_methods_kJ_per_mol": 56.2, "that_range_as_percent_of_ωB97M-V's_barrier": 80, "by_ωB97M-V_it_runs": "from the separate reactants to saddle 2", "its_parts_by_ωB97M-V_kJ_per_mol": {"energy_in_a_vacuum": 27.3, "the_continuum": -20.2, "zero_point_energy": 7.2, "thermal_enthalpy": -1.5, "minus_T_times_entropy": 57.4}, "the_same_rise_by_the_structures'_B3LYP-D4_kJ_per_mol": 54.6}, "rates": [{"celsius": 25, "barrier_by_ωB97M-V_kJ_per_mol": 70.2, "log10_of_the_rate_per_second_with_1_mol_per_L_of_etchant_with_its_parts_together": {"ωB97M-V": 0.5, "PBE0-D3(BJ)": 1.8, "r²SCAN-D4": 5.0, "LC-ωPBE-D3(BJ)": -4.9, "ωB97M-V in C-PCM": 1.5}}, {"celsius": 80, "barrier_by_ωB97M-V_kJ_per_mol": 80.7, "log10_of_the_rate_per_second_with_1_mol_per_L_of_etchant_with_its_parts_together": {"ωB97M-V": 0.9, "PBE0-D3(BJ)": 2.1, "r²SCAN-D4": 4.6, "LC-ωPBE-D3(BJ)": -3.6, "ωB97M-V in C-PCM": 1.8}}], "net_reaction": {"about": "That bond's reaction with the neutral reagent, between separate molecules in the continuum with no explicit water, each at 1 mol/L but for water, which is pure. The path's own products may differ from these, as by taking up water. Against eight measured equilibria, ωB97M-V's net reactions are 28 kJ/mol (109%) too favourable for the four in which HF replaces a borate's OH, and 6 (47%) off on average for the rest.", "smiles": "OO + [OH][GeH2][SiH3] >> O + [OH][GeH2][O][SiH3]", "free_energy_at_25_C_kJ_per_mol": {"ωB97M-V": -450.9, "PBE0-D3(BJ)": -429.9, "r²SCAN-D4": -442.4, "LC-ωPBE-D3(BJ)": -444.5, "CCSD(T)": -459.1, "ωB97M-V in C-PCM": -449.1}, "energy_without_thermal_terms_by_ωB97M-V_kJ_per_mol": -467.2}, "starts_in_the_search": 9610, "series": ["Ge–SiH₃, with H or OH on the centre, in which what changes is the number of OH groups on the centre", "MH₂(OH)–M′H₃, in which what changes is the elements M and M′", "GeH₂(OH)–SiH₃ with each etchant"], "structures_ang": {"the separate cluster": ["O 0.934 -1.454 -1.025", "Ge 0.444 0.295 -0.756", "Si -0.856 0.219 1.249", "H 1.469 -1.551 -1.828", "H -0.347 0.748 -2.002", "H 1.740 1.126 -0.638", "H -2.026 -0.675 1.054", "H -1.332 1.587 1.578", "H -0.026 -0.295 2.367"], "the reactants' complex": ["O 0.724 -0.222 0.831", "Ge 0.629 -0.690 2.601", "Si -1.635 -0.334 3.296", "O -0.357 2.134 0.217", "O -1.672 1.686 -0.179", "N -0.749 -1.747 -0.796", "O 2.884 0.297 -0.675", "O 1.533 0.714 -3.016", "O -1.163 0.832 -2.680", "H 0.165 -0.839 0.231", "H 1.089 -2.159 2.705", "H 1.652 0.242 3.274", "H -1.820 -0.777 4.703", "H -1.972 1.108 3.191", "H -2.545 -1.112 2.417", "H 0.084 1.276 0.491", "H -1.524 1.398 -1.123", "H -1.072 -1.146 -1.558", "H -0.253 -2.534 -1.221", "H -1.581 -2.131 -0.342", "H 2.137 0.107 -0.045", "H 3.280 1.122 -0.355", "H 2.043 0.561 -2.178", "H 1.795 -0.008 -3.606", "H -1.492 1.426 -3.372", "H -0.179 0.795 -2.813"], "saddle 1": ["O 0.876 -1.750 -1.001", "Ge 2.328 -1.089 -0.033", "Si 1.621 -0.576 2.194", "O -1.165 -0.830 0.499", "O -0.299 0.196 1.070", "N 0.099 1.900 -0.902", "O -1.833 1.278 2.944", "O -2.685 0.190 -1.545", "O -0.265 -0.139 -2.954", "H 0.927 -2.712 -1.117", "H 3.406 -2.187 -0.178", "H 2.737 0.143 -0.870", "H 2.868 -0.961 2.964", "H 1.508 0.867 2.521", "H 0.615 -1.505 2.761", "H -0.530 -1.311 -0.092", "H -0.073 1.230 -0.057", "H 0.079 1.329 -1.769", "H 1.010 2.359 -0.812", "H -0.631 2.616 -0.951", "H -1.264 0.872 2.224", "H -2.656 1.526 2.499", "H -3.437 -0.407 -1.675", "H -2.217 -0.157 -0.744", "H 0.175 -0.777 -2.347", "H -1.191 -0.107 -2.629"], "intermediate 1": ["O -0.839 1.450 -1.890", "Ge -0.956 -0.256 -2.677", "Si -1.462 -1.898 -0.997", "O -1.686 0.554 0.537", "O -0.894 -0.660 0.405", "N 1.733 0.200 0.450", "O 1.694 0.454 3.315", "O 1.634 2.410 -1.347", "O -0.408 -1.278 2.980", "H -1.408 2.090 -2.345", "H 0.419 -0.410 -3.377", "H -2.019 -0.067 -3.787", "H -2.844 -1.862 -0.436", "H -0.365 -2.701 -0.368", "H -1.773 -2.936 -2.109", "H -1.421 1.061 -0.274", "H 1.827 1.062 -0.128", "H 1.916 0.394 1.455", "H 2.387 -0.513 0.114", "H 0.744 -0.159 0.370", "H 0.935 -0.181 3.303", "H 2.392 0.005 3.817", "H 1.536 3.281 -0.936", "H 0.712 2.133 -1.589", "H -0.645 -1.095 2.029", "H -1.210 -1.077 3.485"], "saddle 2": ["O -0.128 1.924 0.643", "Ge -0.028 1.933 -1.265", "Si 1.516 -0.064 -2.310", "O 0.374 -0.645 -1.159", "O 0.532 -2.236 -0.856", "N -1.794 -0.170 1.407", "O 0.537 -1.751 1.892", "O -2.377 -0.946 -1.305", "O 1.910 0.580 1.798", "H -0.329 2.801 1.003", "H 0.612 3.361 -1.494", "H -1.541 2.192 -1.625", "H 1.109 0.474 -3.645", "H 2.704 0.693 -1.820", "H 2.109 -1.390 -2.699", "H -1.255 0.709 1.202", "H 0.546 -2.151 0.127", "H -2.210 -0.508 0.516", "H -2.524 0.001 2.104", "H -1.117 -0.876 1.753", "H 0.857 -2.379 2.555", "H 1.121 -0.950 1.958", "H -1.401 -0.851 -1.399", "H -2.547 -1.892 -1.429", "H 1.190 1.143 1.406", "H 2.132 0.999 2.643"], "the products' complex": ["O -2.173 -0.587 -0.949", "Ge -2.402 0.862 0.118", "Si 0.949 -0.173 3.232", "O -0.776 1.573 0.424", "O 0.708 -0.197 1.636", "N 0.943 1.342 -1.784", "O -0.514 -2.210 0.465", "O 2.629 -0.251 -0.163", "O -0.920 -0.167 -3.328", "H -1.603 -1.257 -0.484", "H -3.192 1.875 -0.707", "H -3.011 0.397 1.449", "H 2.381 0.061 3.593", "H 0.555 -1.458 3.889", "H 0.162 0.904 3.909", "H 1.366 2.167 -2.218", "H -0.200 0.922 0.950", "H 0.282 1.618 -1.021", "H 0.403 0.795 -2.487", "H 1.677 0.741 -1.345", "H 0.150 -2.651 -0.086", "H -0.017 -1.470 0.937", "H 2.741 -1.176 -0.429", "H 1.930 -0.267 0.563", "H -0.648 -1.031 -3.670", "H -1.419 -0.364 -2.493"]}, "run_times": ["search by a learned potential (OrbMol-v2) plus a model of solvation (26 atoms): 544 s on 32 vCPUs (AMD EPYC).", "convergence of saddles, with the descents to their ends, by B3LYP-D4 in C-PCM water, in PySCF, 2 runs (26 atoms): 645 to 910 s each on 8 vCPUs (AMD EPYC, Intel Xeon).", "relaxation of the lowest candidates by B3LYP-D4 in C-PCM water, in PySCF, 3 runs (26 atoms): 227 to 409 s each on 8 vCPUs (AMD EPYC, Intel Xeon).", "vibrations by B3LYP-D4 in C-PCM water, in PySCF, 6 runs (17 to 26 atoms): 131 to 870 s each on 16 vCPUs (AMD EPYC, Intel Xeon).", "search by a learned potential (OrbMol-v2) plus a model of solvation, 4 runs (3 to 10 atoms): 10 to 192 s each on 4 vCPUs (AMD EPYC).", "relaxation of the lowest candidates by B3LYP-D4 in C-PCM water, in PySCF, 5 runs (3 to 17 atoms): 17 to 174 s each on 4 vCPUs (AMD EPYC).", "vibrations by B3LYP-D4 in C-PCM water, in PySCF, 4 runs (3 to 10 atoms): 7 to 107 s each on 4 vCPUs (AMD EPYC).", "search by a learned potential (OrbMol-v2) plus a model of solvation (17 atoms): 508 s on 16 vCPUs (AMD EPYC).", "def2-TZVPD single points in PySCF, in four functionals in SMD water, and in ωB97M-V also in C-PCM and a vacuum, 10 runs (3 to 26 atoms): 18 to 882 s each on 4 vCPUs (AMD EPYC, Intel Xeon)."]}